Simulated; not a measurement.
{"formula": "C10H17N7O2", "space_group": "P-1", "property": "Bader charges", "method": {"name": "r²SCAN+rVV10, with Bader's analysis of the density", "program": "our DFT code", "known_error": "In our tests on over 100 crystals, our DFT code's and VASP's mean charges of an element differed by 0.01 e in the median, and by about 0.3 e at most, in perchlorates, where our DFT code's match a calculation with all the electrons."}, "notes": ["Sites are numbered by element in the order of the structure's list, and are given only where an element's atoms differ by 0.05 e or more.", "A Bader charge is not an oxidation state: in a salt it's usually smaller, and in an alloy it also counts how the atoms share the space.", "Our own script averages the atoms' charges, and gives any maximum of the density on a bond between two like atoms of a non-metal or metalloid to those atoms.", "The remaining notes are on the crystal's structure and ground state.", "In a crystal of molecules, the gap in r²SCAN+rVV10 was typically 35 to 45% narrower than by G₀W₀ in our tests."], "structure": {"cell": {"a": 7.377, "b": 9.11, "c": 9.882, "alpha": 80.17, "beta": 72.57, "gamma": 84.14}, "sites": [["C", "2i", 0.0095, 0.183, 0.342], ["C", "2i", 0.1111, 0.8559, 0.1498], ["C", "2i", 0.0922, 0.4421, 0.2343], ["C", "2i", 0.1504, 0.3333, 0.4598], ["C", "2i", 0.1897, 0.2421, 0.6828], ["C", "2i", 0.3254, 0.2598, 0.859], ["C", "2i", 0.355, 0.2887, 0.7067], ["C", "2i", 0.3693, 0.6602, 0.869], ["C", "2i", 0.4389, 0.1901, 0.0504], ["C", "2i", 0.4659, 0.9088, 0.7364], ["H", "2i", -0.031, 0.8288, 0.7698], ["H", "2i", -0.0555, 0.482, 0.2427], ["H", "2i", 0.1261, 0.8961, 0.2431], ["H", "2i", 0.1717, 0.5316, 0.2452], ["H", "2i", 0.0729, 0.0862, 0.3959], ["H", "2i", 0.1434, 0.8082, 0.6034], ["H", "2i", 0.1321, 0.9446, 0.0581], ["H", "2i", 0.2163, 0.7638, 0.1261], ["H", "2i", 0.2062, 0.4412, 0.4545], ["H", "2i", 0.1558, 0.4071, 0.1291], ["H", "2i", 0.2168, 0.6904, 0.8905], ["H", "2i", 0.4185, 0.6116, 0.7699], ["H", "2i", 0.362, 0.0877, 0.0768], ["H", "2i", 0.3189, 0.9521, 0.7475], ["H", "2i", 0.5207, 0.865, 0.6348], ["H", "2i", 0.4491, 0, 0.2636], ["H", "2i", 0.3938, 0.5794, 0.9569], ["O", "2i", 0.3338, 0.6584, 0.3605], ["O", "2i", 0.4701, 0.6613, 0.5266], ["N", "2i", 0.0794, 0.1927, 0.8153], ["N", "2i", 0.0979, 0.3168, 0.3458], ["N", "2i", 0.1306, 0.2277, 0.5694], ["N", "2i", 0.1548, 0.2054, 0.9233], ["N", "2i", 0.4455, 0.2834, 0.9337], ["N", "2i", 0.4728, 0.7919, 0.8545], ["N", "2i", 0.476, 0.6744, 0.3978]], "relaxed_in": "r²SCAN+rVV10", "starting_structure": "a measured one from the Crystallography Open Database"}, "values": {"mean_charges_e": {"C": 0.67, "H": 0.07, "O": -0.54, "N": -0.96}, "charges_of_unlike_sites_e": {"C1": 0.32, "C2": 0.32, "C3": 0.33, "C4": 1.26, "C5": 1.09, "C6": 1.1, "C7": 0.38, "C8": 0.31, "C9": 1.25, "C10": 0.34, "H1": 0.05, "H2": 0.04, "H3": 0.07, "H4": 0.08, "H5": 0.06, "H6": 0.07, "H7": 0.07, "H8": 0.08, "H9": 0.14, "H10": 0.05, "H11": 0.04, "H12": 0.08, "H13": 0.07, "H14": 0.04, "H15": 0.08, "H16": 0.04, "H17": 0.08, "N1": -0.91, "N2": -1.29, "N3": -1.37, "N4": -0.77, "N5": -1.33, "N6": -1.3, "N7": 0.22}, "mean_basin_volumes_Å3": {"C": 8.3, "H": 6.2, "O": 15.7, "N": 12.3}}, "ground_state": {"method": "r²SCAN+rVV10", "program": "our DFT code", "energy_above_hull_meV_per_atom": 291, "magnetic_order": "none"}, "notes_on_the_results": {"notes": ["The remaining notes are on the crystal's structure and ground state.", "Its volume ends 9% smaller than in the measured structure from which it began. The calculation leaves out thermal and zero-point expansion."]}, "run_times": {"this_property": ["Our DFT code, r²SCAN+rVV10 single point with Bader charges (72 atoms, 75 k-points): 51 s on 16 vCPUs (AMD EPYC)."]}}